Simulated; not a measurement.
{"material": "amorphous SiO₂/largely crystalline HfO₂ with an oxide layer of 75% Ac and 25% Ga", "family": "dipole layers between amorphous silica and largely crystalline hafnia", "design": {"dopant": "Ac", "codopant": "Ga", "share": 25}, "added_cations_1e14_per_cm2": {"Ac": 5.44, "Ga": 1.81}, "method": "Learned potentials made this structure. NEP89 quenched the two films, and PET-MAD relaxed them, and then, with every mass set to 25 u, melted the middle of the stack at 5000 K, held it at 3200 K for 4.5 ps, cooled it to 1400 K in 9 ps and then to 100 K, and relaxed it. r²SCAN at 500 eV (PAW, Γ point, dipole correction) then relaxed it for up to 12 steps, towards 0.12 eV/Å. Atoms tagged 0 stayed where the potentials put them, and those tagged 2 moved as one body. The undoped stacks' and crystalline oxides' values were calculated beforehand in the DFT code, with the same PAW files. A threshold shift is the vacuum step of a blank, which is the same stack with a layer of HfO₂, less this stack's.", "check_against_measurements": "This method missed its check: for six elements, differences between mean shifts were 0.32 V off, where 0.25 was allowed and predicting no change gives 0.44. That supports a large change's direction, and not its size. The other quantities are unchecked. No measured shift was compared for Ac. No measured shift was compared for Ga.", "limits": "There is no silicon channel, gate metal or fixed charge, and the layer was put at the interface by hand. The potentials have no explicit long-range electrostatics. PET-MAD's energies favour large dipoles more than r²SCAN's do, so it probably exaggerates differences between layers. The slab's free faces can set its gap. The melt's height is fixed by an assumed volume for each oxide, which the added thickness mostly repeats.", "note": "This is one small glass. Its step scatters from glass to glass by 0.6 to 1.2 V, depending on the layer, so only the mean of many is a prediction. A state's shares are as the DFT code divides it among the atoms, and another division would give other shares.", "zero_of_the_shifts": "The blank only adds HfO₂ to HfO₂, which should shift nothing, yet its vacuum step lies 0.26 ± 0.05 V from that of the stack with no layer, for an unknown cause. So the zero of these shifts is unsure by about that much, and those from the blank were mostly more negative than the measured ones.", "threshold_shift_of_all_cells_V": {"mean": -0.491, "standard_error": 0.072, "cells": 126, "mean_from_the_stack_with_no_layer": -0.238}, "r2SCAN": {"vacuum_step_hafnia_less_silica_eV": -0.927, "slab_gap_eV": 3.964, "highest_filled_state_shares": {"O": 0.94, "Si": 0.0, "Hf": 0.02, "Ac": 0.03, "Ga": 0.0}, "lowest_empty_state_shares": {"O": 0.39, "Si": 0.0, "Hf": 0.61, "Ac": 0.0, "Ga": 0.0}, "threshold_shift_V": 0.179, "largest_force_left_eV_per_angstrom": 0.062, "dopants": {"Ac": {"effective_coordination_number": 4.89, "oxygen_bond_angstrom": 2.489, "share_of_its_oxygens_on_Si": 0.39, "share_of_its_oxygens_on_Hf": 0.54}, "Ga": {"effective_coordination_number": 3.96, "oxygen_bond_angstrom": 1.832, "share_of_its_oxygens_on_Si": 0.62, "share_of_its_oxygens_on_Hf": 0.12}}, "Si_O_Si_bridges": 43, "oxygens_on_one_Si": 10, "O_O_bonds": 0}, "structure_from_the_learned_potentials": {"cell_angstrom": [10.5, 10.5, 29.0], "elements": "O Si Si O Si Si O O O O O O O O Si Si O Si O O Si O Si O O O O O O O O O Si Si Si Si O Si O O O O O O O O O Si Si Si O O Si O Si Si Si O O Si O Si O O O O O O O O Si O O O O Hf O Hf Hf O O Hf O O Hf O O O O O O O O O Hf O O O O Hf Hf O Hf Hf Hf O O Hf O Hf O O Hf Hf Hf O Hf O Hf Hf O Hf O O O O O O O O O O O O Hf O O Hf O O Hf Hf O O O O O Ac O Ga O O O Ga O O Ac O O Ac Ac Ac Ac O", "tags": "00111101010010011110101010000111100000111001111110000100010111100000100121211221211121122222111212121221122221222221121211111112212111122221121211111111111111111111", "positions_angstrom": [[3.792, 8.636, 7.545], [7.759, 6.128, 5.812], [9.764, 1.129, 9.346], [7.58, 0.99, 12.726], [0.081, 8.725, 8.87], [0.551, 9.157, 11.845], [2.529, 9.743, 5.616], [3.975, 5.361, 9.755], [0.84, 8.974, 7.419], [9.738, 7.324, 8.851], [9.82, 1.981, 7.947], [0.315, 0.647, 5.927], [0.891, 8.701, 10.306], [5.934, 2.507, 5.521], [5.158, 8.145, 8.286], [7.359, 1.604, 11.274], [1.435, 3.488, 12.634], [3.137, 1.419, 8.903], [2.033, 5.851, 13.649], [5.305, 6.587, 7.904], [3.164, 0.236, 11.766], [7.894, 6.068, 7.423], [4.692, 5.538, 11.224], [7.062, 10.428, 5.476], [6.582, 3.32, 9.21], [6.581, 5.103, 5.363], [7.075, 1.338, 7.673], [5.059, 8.904, 5.238], [7.426, 7.683, 5.403], [5.23, 8.492, 9.858], [4.632, 7.007, 11.872], [5.982, 1.254, 10.454], [7.313, 4.229, 10.303], [0.003, 4.905, 5.95], [1.467, 10.311, 6.7], [2.9, 5.617, 5.745], [6.392, 8.9, 7.543], [5.436, 4.038, 5.829], [3.283, 3.644, 14.609], [9.564, 9.634, 12.126], [0.86, 7.949, 12.935], [0.161, 3.307, 5.797], [8.515, 2.015, 5.624], [6.28, 5.275, 10.96], [4.148, 9.477, 12.143], [0.314, 1.778, 10.355], [2.878, 2.934, 9.265], [0.558, 6.316, 13.002], [6.06, 1.786, 8.869], [7.073, 1.446, 6.055], [10.377, 5.223, 7.549], [4.625, 1.343, 8.253], [3.629, 8.592, 5.909], [8.662, 4.931, 9.652], [6.535, 8.962, 5.904], [9.963, 1.967, 6.327], [4.356, 5.309, 8.168], [3.691, 1.525, 12.538], [9.2, 5.596, 5.229], [2.618, 4.355, 13.306], [3.066, 0.414, 10.181], [5.264, 8.473, 11.498], [9.705, 10.061, 8.96], [1.372, 5.433, 5.277], [4.016, 4.548, 5.158], [2.956, 5.472, 7.37], [5.168, 4.098, 7.444], [2.117, 0.875, 7.774], [7.714, 3.23, 11.542], [3.246, 7.139, 5.337], [9.157, 5.873, 8.402], [8.351, 1.259, 10.08], [4.371, 7.38, 23.842], [9.405, 4.08, 17.944], [0.873, 10.194, 23.798], [6.128, 10.135, 19.741], [2.625, 9.174, 18.05], [0.873, 3.574, 22.308], [4.373, 8.826, 22.32], [0.304, 3.814, 15.566], [6.125, 4.989, 21.826], [2.669, 4.806, 19.442], [0.63, 9.4, 16.37], [4.42, 8.903, 20.165], [4.372, 3.573, 22.31], [6.243, 8.75, 18.178], [0.621, 6.728, 16.554], [6.125, 10.239, 21.836], [0.872, 4.94, 23.783], [7.87, 10.194, 23.797], [7.875, 4.941, 23.783], [2.623, 4.988, 21.827], [4.274, 8.114, 16.261], [9.897, 1.137, 18.18], [2.772, 10.401, 19.641], [7.87, 2.136, 23.838], [9.279, 9.077, 18.011], [7.87, 7.381, 23.841], [7.965, 3.622, 20.153], [6.122, 6.236, 23.413], [9.328, 10.416, 16.219], [4.371, 2.134, 23.841], [0.873, 8.828, 22.323], [9.542, 5.036, 19.732], [9.66, 5.375, 16.011], [2.623, 2.459, 22.025], [9.623, 7.713, 22.031], [7.872, 8.827, 22.321], [9.621, 10.24, 21.841], [6.139, 4.702, 19.636], [6.122, 7.713, 22.03], [2.622, 10.24, 21.838], [9.622, 6.234, 23.413], [9.621, 0.992, 23.422], [2.622, 6.236, 23.413], [0.829, 9.345, 19.998], [7.938, 7.523, 18.43], [0.872, 2.136, 23.837], [9.492, 10.291, 19.685], [6.122, 0.988, 23.419], [4.365, 3.92, 20.204], [0.833, 8.009, 18.015], [3.253, 0.568, 15.359], [7.718, 0.969, 19.665], [7.634, 6.108, 19.78], [6.464, 3.5, 17.998], [4.727, 0.54, 18.694], [9.622, 2.461, 22.027], [4.376, 10.192, 23.794], [9.958, 6.849, 19.047], [4.374, 4.94, 23.783], [2.814, 4.025, 17.729], [0.856, 4.156, 20.095], [7.932, 8.966, 20.201], [4.23, 7.778, 18.217], [9.623, 4.988, 21.825], [6.121, 2.46, 22.026], [7.871, 3.575, 22.308], [2.623, 7.714, 22.03], [2.485, 6.756, 18.844], [8.204, 2.428, 18.292], [2.622, 0.991, 23.42], [10.267, 1.167, 15.1], [0.872, 7.38, 23.842], [8.09, 4.147, 15.162], [6.682, 8.723, 12.18], [9.888, 5.96, 14.05], [5.939, 4.422, 15.895], [2.007, 1.506, 19.109], [7.981, 9.68, 13.043], [1.701, 10.226, 12.37], [7.987, 6.416, 16.824], [7.989, 9.632, 14.899], [3.947, 1.924, 14.269], [7.694, 1.108, 16.84], [3.875, 4.569, 12.224], [1.091, 3.978, 10.175], [5.54, 2.189, 15.134], [0.302, 5.767, 11.542], [1.599, 2.241, 16.866], [9.618, 2.928, 13.701], [5.663, 0.034, 16.206], [2.35, 8.812, 14.921], [5.182, 6.009, 18.432]]}, "structure_after_r2SCAN": {"cell_angstrom": [10.5, 10.5, 29.0], "elements": "O Si Si O Si Si O O O O O O O O Si Si O Si O O Si O Si O O O O O O O O O Si Si Si Si O Si O O O O O O O O O Si Si Si O O Si O Si Si Si O O Si O Si O O O O O O O O Si O O O O Hf O Hf Hf O O Hf O O Hf O O O O O O O O O Hf O O O O Hf Hf O Hf Hf Hf O O Hf O Hf O O Hf Hf Hf O Hf O Hf Hf O Hf O O O O O O O O O O O O Hf O O Hf O O Hf Hf O O O O O Ac O Ga O O O Ga O O Ac O O Ac Ac Ac Ac O", "tags": "00111101010010011110101010000111100000111001111110000100010111100000100121211221211121122222111212121221122221222221121211111112212111122221121211111111111111111111", "positions_angstrom": [[3.792, 8.636, 7.545], [7.759, 6.128, 5.812], [9.771, 1.093, 9.342], [7.646, 0.8, 12.615], [0.08, 8.709, 8.847], [0.674, 9.041, 11.739], [2.529, 9.743, 5.616], [3.993, 5.326, 9.747], [0.84, 8.974, 7.419], [9.699, 7.334, 8.828], [9.82, 1.981, 7.947], [0.315, 0.647, 5.927], [1.002, 8.647, 10.187], [5.934, 2.507, 5.521], [5.158, 8.145, 8.286], [7.349, 1.536, 11.241], [1.614, 3.46, 12.295], [3.162, 1.335, 8.924], [2.248, 5.729, 13.393], [5.305, 6.587, 7.904], [3.248, 0.133, 11.675], [7.894, 6.068, 7.423], [4.782, 5.481, 11.178], [7.062, 10.428, 5.476], [6.557, 3.3, 9.21], [6.581, 5.103, 5.363], [7.075, 1.338, 7.673], [5.059, 8.904, 5.238], [7.426, 7.683, 5.403], [5.23, 8.465, 9.843], [4.645, 6.941, 11.846], [5.987, 1.173, 10.418], [7.34, 4.184, 10.285], [0.003, 4.905, 5.95], [1.467, 10.311, 6.7], [2.9, 5.617, 5.745], [6.392, 8.9, 7.543], [5.436, 4.038, 5.829], [3.386, 3.41, 14.403], [9.684, 9.556, 11.908], [0.944, 7.818, 12.804], [0.161, 3.307, 5.797], [8.515, 2.015, 5.624], [6.372, 5.334, 10.855], [4.268, 9.417, 12.145], [0.335, 1.695, 10.354], [2.982, 2.834, 9.364], [0.776, 6.159, 12.707], [6.052, 1.768, 8.867], [7.073, 1.446, 6.055], [10.377, 5.223, 7.549], [4.625, 1.343, 8.253], [3.629, 8.592, 5.909], [8.698, 4.869, 9.62], [6.535, 8.962, 5.904], [9.963, 1.967, 6.327], [4.356, 5.309, 8.168], [3.764, 1.473, 12.331], [9.2, 5.596, 5.229], [2.789, 4.186, 13.112], [3.128, 0.203, 10.081], [5.322, 8.379, 11.46], [9.683, 10.032, 8.942], [1.372, 5.433, 5.277], [4.016, 4.548, 5.158], [2.956, 5.472, 7.37], [5.168, 4.098, 7.444], [2.117, 0.875, 7.774], [7.652, 3.167, 11.538], [3.246, 7.139, 5.337], [9.157, 5.873, 8.402], [8.348, 1.295, 10.026], [4.791, 6.946, 23.419], [9.816, 3.656, 17.525], [1.293, 9.76, 23.374], [6.536, 9.727, 19.323], [3.041, 8.758, 17.596], [1.293, 3.14, 21.884], [4.793, 8.392, 21.897], [0.642, 3.504, 15.11], [6.545, 4.555, 21.402], [3.099, 4.414, 19.035], [0.979, 9.054, 16.032], [4.84, 8.463, 19.758], [4.792, 3.139, 21.886], [6.634, 8.361, 17.769], [0.96, 6.374, 16.118], [6.545, 9.805, 21.412], [1.292, 4.506, 23.359], [8.29, 9.759, 23.373], [8.295, 4.507, 23.359], [3.043, 4.554, 21.403], [4.704, 7.618, 15.854], [10.248, 0.736, 17.759], [3.166, 9.976, 19.212], [8.29, 1.702, 23.415], [9.647, 8.667, 17.636], [8.29, 6.946, 23.417], [8.384, 3.194, 19.746], [6.542, 5.802, 22.989], [9.66, 10.03, 15.883], [4.79, 1.7, 23.417], [1.293, 8.394, 21.899], [9.957, 4.611, 19.297], [9.966, 5.001, 15.589], [3.043, 2.025, 21.602], [10.043, 7.279, 21.607], [8.292, 8.393, 21.898], [10.041, 9.806, 21.417], [6.541, 4.282, 19.222], [6.542, 7.279, 21.606], [3.042, 9.806, 21.414], [10.042, 5.8, 22.989], [10.041, 0.558, 22.998], [3.042, 5.801, 22.989], [1.224, 8.879, 19.594], [8.319, 7.12, 18.049], [1.292, 1.702, 23.414], [9.909, 9.886, 19.269], [6.542, 0.554, 22.996], [4.782, 3.486, 19.804], [1.214, 7.598, 17.6], [3.545, 0.297, 15.049], [8.12, 0.554, 19.278], [8.046, 5.679, 19.377], [6.869, 3.141, 17.593], [5.094, 0.152, 18.361], [10.041, 2.027, 21.603], [4.796, 9.758, 23.371], [10.339, 6.422, 18.618], [4.793, 4.505, 23.359], [3.23, 3.599, 17.364], [1.277, 3.758, 19.679], [8.339, 8.55, 19.803], [4.624, 7.368, 17.802], [10.043, 4.554, 21.401], [6.54, 2.026, 21.603], [8.291, 3.141, 21.884], [3.043, 7.28, 21.607], [2.87, 6.346, 18.403], [8.56, 2.032, 17.891], [3.042, 0.556, 22.997], [10.537, 0.81, 14.771], [1.292, 6.946, 23.418], [8.432, 3.79, 14.815], [6.779, 8.539, 12.061], [10.078, 5.642, 13.636], [6.273, 4.244, 15.537], [2.274, 1.026, 18.77], [8.128, 9.492, 12.829], [1.81, 10.101, 12.277], [8.289, 6.028, 16.444], [8.241, 9.262, 14.632], [4.173, 1.756, 14.061], [8.001, 0.699, 16.502], [4.175, 4.418, 12.198], [1.106, 3.954, 9.873], [5.798, 1.974, 14.823], [0.642, 5.836, 11.164], [1.834, 1.894, 16.496], [9.929, 2.544, 13.301], [5.968, -0.273, 15.805], [2.733, 8.445, 14.602], [5.552, 5.593, 18.073]]}, "run_times": ["melt and quench of 2 cells with the learned potential PET-MAD, 64 runs (164 atoms): 3,773 to 7,438 s each on 4 vCPUs (AMD EPYC).", "r²SCAN relaxation, 128 runs (164 atoms): 340 to 8,489 s each on 16 vCPUs (AMD EPYC, Intel Xeon).", "HSE06 single point, 4 runs (164 atoms): 819 to 1,460 s each on 16 vCPUs (AMD EPYC)."]}